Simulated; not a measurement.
{"formula": "MgZn2S3", "space_group": "Imm2", "property": "Bader charges", "method": {"name": "r²SCAN, with Bader's analysis of the density", "program": "our DFT code", "known_error": "In our tests on over 100 crystals, our DFT code's and VASP's mean charges of an element differed by 0.01 e in the median, and by about 0.3 e at most, in perchlorates, where our DFT code's match a calculation with all the electrons."}, "notes": ["Sites are numbered by element in the order of the structure's list, and are given only where an element's atoms differ by 0.05 e or more.", "A Bader charge is not an oxidation state: in a salt it's usually smaller, and in an alloy it also counts how the atoms share the space.", "Our own script averages the atoms' charges, and gives any maximum of the density on a bond between two like atoms of a non-metal or metalloid to those atoms.", "The remaining notes are on the crystal's structure and ground state.", "The gap in r²SCAN is typically 20 to 30% too narrow, by our tests."], "values": {"mean_charges_e": {"Mg": 1.67, "Zn": 0.96, "S": -1.2}, "charges_of_unlike_sites_e": {"S1": -1.32, "S2": -1.14}, "mean_basin_volumes_Å3": {"Mg": 6.3, "Zn": 13.3, "S": 30.2}}, "structure": {"cell": {"a": 3.869, "b": 11.63, "c": 5.489}, "sites": [["Mg", "2a", 0, 0, 0], ["Zn", "4d", 0, 0.3315, 0.001], ["S", "2b", 0, 0.5, 0.2335], ["S", "4d", 0, 0.1716, 0.2585]], "relaxed_in": "r²SCAN", "starting_structure": "a calculated one from the Alexandria database"}, "ground_state": {"method": "r²SCAN", "program": "our DFT code", "energy_above_hull_meV_per_atom": 21, "magnetic_order": "none"}, "run_times": {"this_property": ["Our DFT code, r²SCAN single point with Bader charges (6 atoms, 320 k-points): 10 s on 4 vCPUs (AMD EPYC)."]}}